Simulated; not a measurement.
{"formula": "Na2BiNpO6", "space_group": "P2_1/c", "property": "effective masses", "method": {"name": "r²SCAN without spin–orbit coupling or phonons, as the bare bands' conductivity masses, averaged over each edge's carriers at 300 K", "program": "The DFT code and BoltzTraP2 26.3.1"}, "notes": ["A carrier's mass is the harmonic mean over directions.", "The distance to the next band is the least at one k-point, among the states within 0.1 eV of the edge.", "Values are capped at 50 mₑ. A heavier mass is only rough, and the interpolation's noise can make it far too light.", "In reality an actinide's 5f bands are much changed by spin–orbit coupling and by correlation, which are left out, so the figures for any edge that is made of them are only a rough guide.", "The remaining notes are on the crystal's structure and ground state.", "Where empty 5f levels set the gap, that in r²SCAN can be far narrower than a hybrid functional's, and we haven't tested it against measurement.", "With spin–orbit coupling a gap in r²SCAN is usually too narrow, so it needn't be nearer the real one than the gap without."], "caution": "Some of these results are doubtful; see the notes after them.", "values": {"electron_mass_mₑ": "over 50", "electron_masses_by_direction_mₑ": {"at 17° from a": "over 50", "along b": "over 50", "at 17° from the normal to the ab plane": "over 50"}, "electron_density_of_states_mass_mₑ": "over 50", "conduction_bottom_at": "Γ", "distance_to_the_next_conduction_band_eV": 0.0, "hole_mass_mₑ": 1.5, "hole_masses_by_direction_mₑ": {"along b": 1.1, "at 27° from [101]": 1.3, "at 9° from [10−1]": 3.6}, "hole_density_of_states_mass_mₑ": 1.5, "effective_density_of_valence_states_at_300_K_per_cm3": 4.6e+19, "valence_top_at": "Γ", "distance_to_the_next_valence_band_eV": 0.37}, "structure": {"cell": {"a": 5.747, "b": 5.928, "c": 10.061, "beta": 124.75}, "sites": [["Na", "4e", 0.2384, 0.0449, 0.7472], ["Bi", "2a", 0, 0, 0], ["Np", "2d", 0.5, 0, 0.5], ["O", "4e", 0.1583, 0.1775, 0.4471], ["O", "4e", 0.2666, 0.7154, 0.4372], ["O", "4e", 0.379, 0.0481, 0.2693]], "relaxed_in": "r²SCAN", "starting_structure": "a calculated one from the Alexandria database"}, "ground_state": {"method": "r²SCAN", "program": "dft", "energy_above_hull_meV_per_atom": 59, "magnetic_order": "none"}, "notes_on_the_results": {"notes": ["Electrons, whose edge lies at Γ: 1500 mₑ at 17° from a, 2200 along b and 2500 at 17° from the normal to the ab plane, with a harmonic mean of 1900. Their density-of-states mass, with all bands and valleys, is 58 mₑ. At the edge's own wavevector, the next band lies 0.01 eV higher. Among the states within 0.1 eV of the edge, that vertical distance falls to zero.", "The gap of these bands, 0.50 eV, is well under HSE06's with spin–orbit coupling, 1.38, so their edges may be other states than the real ones, or have other shapes."], "on_the_method": {"known_error": "We have no test on bands as narrow as its electrons', whose masses depend strongly on the functional, and whose real carriers often hop as small polarons."}}, "run_times": {"this_property": ["r²SCAN single point with band energies, 5 runs (20 atoms, 90 k-points): from 11 s (bands at 63 k-points) to 28 s (bands at 320 k-points) on 16 vCPUs (AMD EPYC), summing to 1.9 min.", "r²SCAN single point with band energies (20 atoms, 90 k-points, bands at 1 k-point): 37 s on 4 vCPUs (Intel Xeon).", "BoltzTraP2, band interpolation and Boltzmann transport (20 atoms, 4 bands, 517 irreducible k-points): 5 s on 4 vCPUs (AMD EPYC).", "Together these used 34 vCPU-minutes."]}}